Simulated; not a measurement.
{"formula": "CaHfF6", "space_group": "Cmme", "property": "spin–orbit splittings at the band edges", "method": {"name": "r²SCAN with spin–orbit coupling", "program": "dft", "known_error": "In our tests on 11 semiconductors with no atom heavier than tellurium, r²SCAN's split-off energies were typically 5% under the measured ones (in Carrier and Wei, arXiv:cond-mat/0403409), while its gaps are usually too narrow, and its spin splittings have had only one test against measurement (Sakano et al., arXiv:1205.3005)."}, "notes": ["The bands, and so the gap, were made self-consistent with spin–orbit coupling, with no atom moved.", "The crystal has an inversion, which with time reversal keeps every level twofold, so no band's spins are split.", "Coordinates of k are in the reciprocal axes of the conventional cell.", "The remaining notes are on the crystal's structure and ground state.", "The gap of a halide in r²SCAN is typically 25 to 35% too narrow, by our tests."], "values": {"r²SCAN_gap_without_the_coupling_eV": 7.94, "r²SCAN_gap_with_the_coupling_eV": 7.9, "valence_top_at": "zone-boundary point k = (0, 1, 0)", "conduction_bottom_at": "zone-boundary point k = (0, 1, 0)", "valence_spin_splitting_meV": 0, "valence_spin_splitting_coefficient_α_eV_Å": 0, "conduction_spin_splitting_meV": 0, "conduction_spin_splitting_coefficient_α_eV_Å": 0}, "structure": {"cell": {"a": 7.453, "b": 10.535, "c": 5.16}, "sites": [["Ca", "4g", 0, 0.25, 0.469], ["Hf", "4a", 0.25, 0, 0], ["F", "8m", 0, 0.0834, 0.1585], ["F", "16o", 0.1822, 0.1288, 0.7301]], "relaxed_in": "r²SCAN", "starting_structure": "a calculated one from the Open Quantum Materials Database"}, "ground_state": {"method": "r²SCAN", "program": "dft", "energy_above_hull_meV_per_atom": 13, "magnetic_order": "none"}, "notes_on_the_results": {"notes": ["Without the coupling, neither edge is a threefold level that lies clear of the other bands, so no split-off energy is given.", "The remaining notes are on the crystal's structure and ground state.", "Another structure of this formula, one from our own calculations in space group P4_2/m, lies 7 meV per atom below the crystal."]}, "run_times": {"this_property": ["r²SCAN+SOC single point with band energies (16 atoms, 54 k-points, with a search for the band edges over many further k-points): 14 s on 16 vCPUs (AMD EPYC)."]}}